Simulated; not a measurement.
{"film": "amorphous In–Ga oxide (In:Ga = 1:5)", "defect": "one added H", "method": "Plane-wave PAW DFT in VASP 6.6.1, with the potentials In_d, Ga_d_GW, Zn, O and H, at 450 eV, in a periodic amorphous cell of about 72 metal atoms, made self-consistent at the one k-point (¼, ¼, ¼). Each run begins with a rough one in PBEsol, which in a charged cell gives a BRMIX warning, as it starts from neutral atoms. Every run is a single point at a structure that r²SCAN relaxed in our DFT code, in a cell that a learned potential had quenched. A defect's structure is a minimum from a search about one site. It needn't be the lowest there, nor its charge the stable one. The cell has one defect for about 100 O, and a uniform background cancels any charge. Its O are matched to the perfect film's by the least movement, which also names any vacant site, and a distance from the defect is from the nearest of that site and its H. r²SCAN and LAK are meta-GGAs, and HSE06 is a screened hybrid. A shift is a core electron's binding energy, as XPS sees it, less its element's mean in the perfect cell. An initial-state shift has no hole, and is that of the depth of r²SCAN's 1s level, for the metals too. A shift with the hole comes from the cost in total energy of taking an electron from one atom's O 1s, In 3d, Ga 2p or Zn 2p shell and out of the cell, while the valence electrons relax, without spin, and the atoms and the other core electrons are held. That cost less the 1s level's depth is set against its mean over eight O, or two atoms of that metal, drawn at random from the perfect cell, and the difference is added to the initial-state shift. A defect's cell is aligned with the perfect one on the levels of the half of the atoms that lie furthest from the defect. The atoms described are any hydroxyl's O, the nearest metal to any H on metal and, where electrons are trapped, the nearby metal or pair of metals whose spheres gain most s electrons in r²SCAN. Beside an H, those must also match the metals that hold the electrons in our DFT code. If that leaves no O or no metal, the most changed one is added, which is that within 4 Å whose 1s level the defect moves most, up or down. In, Ga and Zn count as bonded to O within 2.65, 2.35 and 2.5 Å, and to H within 2.45, 2.2 and 2.25, and H to O within 1.3.", "film's_making": "The film is modelled by 8 cubic, periodic and stoichiometric cells of 180 atoms, with no surface and no hydrogen of their own. A learned potential cooled each from a melt, at 10 K/ps from 1,900 to 700 K, at no pressure. r²SCAN relaxed the cells to zero pressure, though a cube keeps a shear stress of about 1 GPa, and aged them: it put a vacancy (neutral, and +2) or a proton at each O, or a hydride beside each metal atom, relaxed, undid that and relaxed again, and kept any form that was over 0.04 eV lower with no O–O or metal–metal bond. A wider search can still find lower ones. A sputtered or ALD film isn't made so, and its structure may differ.", "known_errors": "An initial-state shift can have the wrong sign beside a defect: in our first 450 or so defects, r²SCAN's hole added 0.4 to 1.0 eV at a hydroxyl, and took 0.3 to 1.0 eV from a metal with trapped electrons, 0.2 ± 0.1 from a hydride's metal and 0.1 ± 0.2 from an O beside a vacancy. Beside a charged defect that was alone, with no free carriers, the shifts would be roughly 0.2 eV higher for each positive charge and lower for each negative one, which can be 100% of them, and that isn't added. The few drawn atoms leave the zero of the shifts with a hole unsure by about 0.04 eV, or 8% of a shift of 0.5 eV. In five defects' cells, a cutoff of 600 eV or four k-points moved r²SCAN's shifts by at most 0.01 eV, or 2% of their mean size. Between gases, such shifts were within about 5% of those of PySCF with all electrons, though each metal had only two or three gases. No larger cell was tried, and no second code has repeated a film.", "lab_check": "Against hydroxyls' measured O 1s shifts in eight crystalline hydroxides and oxyhydroxides, r²SCAN's were 14% (0.16 eV) off on average, mostly too small, which passes our bar of 25%. LAK's and HSE06's were 12% off. In amorphous InGaZnO₄, ZnGa₂O₄ and ZnAl₂O₄, seven separations of O 1s from a metal's line, less the same in that metal's own oxide, were 92% (0.23 eV) off in r²SCAN, which misses that bar, though the sources themselves scatter by 0.1 to 0.3 eV. The shifts of metal–metal bonds in GaSe and InSe had the right sign and were 33% too small, but are too few for a test. No shift at a vacancy or a hydride was checked.", "series": "XPS shifts: added H atoms in amorphous In–Ga oxide (In:Ga = 1:5)", "cell": {"name": "cell 8, site 93", "atoms_with_no_defect": "In12 Ga60 O108", "side_Å": 12.98, "film's_density_g/cm³": 5.5}, "charge": "−1", "hydrogen_is": "H on metal", "atoms_within_4_Å_of_the_defect_or_described_below,_by_their_numbers_in_this_cell,_xyz_in_Å": "H 180: 0.00 0.00 0.00; Ga 40: -0.18 0.44 1.47; O 93: -1.16 0.36 -2.04; O 85: -1.15 -1.95 0.95; In 2: -1.84 -1.36 -0.96; O 104: 1.22 1.71 1.41; Ga 16: -2.05 1.65 -1.06; Ga 21: 0.20 -0.50 -2.86; O 90: -1.54 2.41 0.59; O 144: -0.25 -2.16 -2.08; O 106: -1.93 0.52 2.24; O 146: 2.40 -1.27 1.53; Ga 30: 2.64 1.71 0.23; O 96: 0.38 -0.24 3.15; O 149: -3.16 0.23 -0.42; O 114: 2.01 -0.43 -2.56; Ga 55: 0.14 -3.31 1.06; O 108: 2.36 2.47 -1.43; O 158: -0.42 3.42 -1.50; O 122: 3.75 0.31 -0.29; In 9: -2.98 -1.29 2.04; Ga 52: -0.41 3.83 0.29; Ga 48: 1.68 -1.55 3.13; O 143: 1.49 -3.61 -0.21", "about_this_form": ["This form came from a search for H on metal, which usually isn't the lowest at this charge: in r²SCAN a hydroxyl beside a metal–metal bond is often lower."], "atoms": [{"line": "O 1s of atom 146", "is": "the most changed O within 4 Å", "neighbours_(and_how_many_O_each_metal_has)": "Ga at 1.77 Å (4 O), Ga at 1.78 Å (4 O)", "from_the_defect_Å": 3.11, "in_the_perfect_film": "Ga at 1.81 Å (4 O), Ga at 1.82 Å (4 O)", "moved_from_there_Å": 0.44, "initial-state_shift_in_r²SCAN_eV": -0.67, "of_which_the_change_from_the_perfect_film_eV": -0.48, "shift_with_the_hole_eV": {"r²SCAN": -0.53, "LAK": -0.5, "HSE06": -0.55}}, {"line": "Ga 2p of atom 40", "is": "the nearest metal to an H on metal", "neighbours": "O at 1.89, 1.90 and 1.92 Å; H at 1.54 Å; nearest metal Ga at 3.10 Å", "from_the_defect_Å": 1.54, "in_the_perfect_film": "O at 1.80, 1.86, 1.88 and 1.89 Å; nearest metal Ga at 3.08 Å", "moved_from_there_Å": 0.4, "initial-state_shift_in_r²SCAN_eV": 0.03, "of_which_the_change_from_the_perfect_film_eV": -0.07, "shift_with_the_hole_eV": {"r²SCAN": -0.11, "LAK": -0.1, "HSE06": -0.14}}], "other_atoms_within_4_Å": {"columns": "the atom (and its neighbours), its distance from the defect in Å, its initial-state shift in r²SCAN, and the change in that from the perfect film, in eV", "rows": ["O 93 (InGa2) 2.38 -0.11 -0.10", "O 85 (In2Ga, was InGa2) 2.45 0.03 -0.41", "In 2 (5 O) 2.48 0.09 -0.14", "O 104 (Ga3, was Ga2) 2.53 -0.24 0.11", "Ga 16 (4 O) 2.84 0.10 0.09", "Ga 21 (4 O) 2.91 -0.17 0.05", "O 90 (Ga3) 2.93 0.10 0.28", "O 144 (InGa2) 3.01 -0.02 0.10", "O 106 (InGa2) 3.01 -0.03 -0.25", "Ga 30 (4 O) 3.15 0.22 0.15", "O 96 (Ga3) 3.18 0.21 -0.16", "O 149 (InGa2) 3.19 -0.17 0.06", "O 114 (Ga3) 3.29 0.43 0.10", "Ga 55 (4 O) 3.48 0.39 0.02", "O 108 (Ga3) 3.70 0.06 0.18", "O 158 (Ga3) 3.76 0.17 0.15", "O 122 (Ga3) 3.77 0.37 -0.03", "In 9 (5 O, was 4 O) 3.83 0.08 -0.26", "Ga 52 (4 O) 3.86 0.25 0.08", "Ga 48 (4 O) 3.87 -0.26 -0.29", "O 143 (Ga3) 3.91 0.46 0.16"]}, "initial-state_shifts_in_r²SCAN_of_the_cell's_108_O": {"mean_change_from_the_perfect_film_of_the_14_within_4_Å_eV": -0.02, "greatest_eV": {"here": 0.88, "at_the_same_sites_in_the_perfect_film": 0.89}, "number_over_+0.8_eV": {"here": 1, "at_the_same_sites_in_the_perfect_film": 1}}, "rough_addition_to_the_shifts_beside_the_defect_if_it_were_alone,_with_no_background_or_free_carriers,_as_a_point_charge_in_the_film's_calculated_static_permittivity_eV": -0.22, "mean_seconds_for_one_hole_on_16_vCPUs,_with_the_last_two_starting_from_r²SCAN's_orbitals": {"the start in PBEsol": 290, "r²SCAN": 520, "LAK": 564, "HSE06": 3359}, "run_times": ["r²SCAN ground state, with core levels and field gradients, in VASP, 2 runs (180 to 181 atoms): 520 to 735 s each on 16 vCPUs (Intel Xeon).", "single points with a core hole in r²SCAN, then LAK, then HSE06, in VASP, 2 runs (181 atoms): 4,725 to 4,744 s each on 16 vCPUs (AMD EPYC, Intel Xeon).", "LAK ground state, with core levels and field gradients, in VASP (181 atoms): 1,356 s on 16 vCPUs (Intel Xeon).", "HSE06 ground state, with core levels and field gradients, in VASP (181 atoms): 3,441 s on 16 vCPUs (AMD EPYC)."]}